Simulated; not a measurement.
{"formula": "Y3Pt", "space_group": "Pnma", "property": "relaxed structure and formation energy", "method": {"name": "r²SCAN", "program": "dft", "known_error": "On alloys and other crystals with few anions or none in our tests, it missed measured formation enthalpies by 0.05 eV per atom and volumes by 1.5% on average. Its competing phases and elements may have used one too. Put on one zero, their energies agreed within 0.13 meV per atom in nine of ten, but about one magnetic run in fifty ended in another state."}, "notes": ["A learned potential took the relaxation's first steps, and DFT finished it. No distortion of lower symmetry was looked for, except any that an order of spins or orbitals brings, so the crystal may be unstable against one.", "The values with spin–orbit coupling rest on a further run, with no atom moved and the spins started along c. All the others leave it out.", "The hull is built from a list of measured and predicted phases of these elements, in the same method. Most of those were relaxed by a learned potential and then loosely by DFT, which in a few left the potential's cell as it was.", "In our tests the cohesive energies of 22 transition metals missed by 0.4 eV per atom on average, and a compound carries its elements' errors in proportion.", "The states at the Fermi level are averaged over about 0.1 eV.", "A label such as Y1 counts that element's sites, in the structure's order.", "The formation energy is relative to hcp Y (ferromagnetic in r²SCAN, unlike the real metal; the moments lower it by about 40 meV per atom) and fcc Pt.", "Our list of phases has no other structure of this formula, so none was compared."], "caution": "Some of these results are doubtful; see the notes after them.", "values": {"formation_energy_eV_per_atom": -0.756, "energy_above_hull_meV_per_atom": 0, "cohesive_energy_eV_per_atom": 5.27, "band_gap_eV": 0.0, "states_at_fermi_level_per_eV_per_atom": 0.97, "unenhanced_sommerfeld_coefficient_mJ_per_K2_per_mol_of_atoms": 2.28, "density_g_per_cm3": 6.84, "volume_Å3_per_atom": 28.04, "magnetic_order": "ferromagnetic", "kind_of_order_is_decided_in_this_method": true, "net_moment_μB_per_formula_unit": 0.57, "formation_energy_with_spin_orbit_eV_per_atom": -0.751, "band_gap_with_spin_orbit_eV": 0.0, "states_at_fermi_level_with_spin_orbit_per_eV_per_atom": 0.96, "dimensions_of_bonding": 3, "is_polar": false, "nearest_neighbours_Å": {"Y–Pt": 2.79}, "neighbours": {"Y1": "2 Pt at 2.79 and 2.89 Å (138° apart) and 10 Y at 3.59 to 3.83 Å", "Y2": "3 Pt (1 at 2.87, 1 at 2.91 and 1 at 3.44 Å, the nearest two 98° apart) and 10 Y at 3.59 to 3.74 Å", "Pt": "8 Y (6 at 2.79 to 2.91 and 2 at 3.44 Å)"}, "lowest_mixture_of_other_formulas": [{"formula": "Y5Pt2", "space_group": "C2/c", "share_of_atoms": 0.875, "formation_energy_eV_per_atom": -0.857, "structure_is_from": "Alexandria"}, {"formula": "Y", "share_of_atoms": 0.125}], "energy_above_that_mixture_meV_per_atom": -7}, "structure": {"cell": {"a": 7.088, "b": 9.77, "c": 6.479}, "sites": [["Y", "4c", 0.03, 0.25, 0.1381], ["Y", "8d", 0.1729, 0.064, 0.6799], ["Pt", "4c", 0.3825, 0.25, 0.9466]], "relaxed_in": "r²SCAN", "before_relaxation": {"source": "a calculated one from the Materials Project", "space_group": "Pnma", "cell": {"a": 7.084, "b": 9.757, "c": 6.492}, "sites": [["Y", "4c", 0.0305, 0.25, 0.1382], ["Y", "8d", 0.1735, 0.0637, 0.68], ["Pt", "4c", 0.3832, 0.25, 0.9477]]}}, "notes_on_the_results": {"notes": ["In a separate calculation of its elastic constants at 0 K, a strain lowered the structure's energy, so it came out mechanically unstable. These values are for it undistorted.", "The relaxed crystal is itself among the listed phases, one from the Materials Project, and the Materials Project or the COD lists a sample in its space group.", "DFT often gives a metal weak moments that the real one lacks, so this one's may not be real."]}, "run_times": {"relaxation_and_ground_state": ["r²SCAN single point, 2 runs (16 atoms): 22 s (96 k-points, light settings) and 39 s (24 k-points, spin-polarised) on 4 vCPUs (AMD EPYC).", "r²SCAN single point, 11 runs (16 atoms): from 10 s to 69 s (both of those: 96 k-points, spin-polarised, light settings) on 16 vCPUs, summing to 5.6 min.", "r²SCAN relaxation, 2 runs (16 atoms): 14 s (90 k-points, 5 steps) and 49 s (96 k-points, spin-polarised, 6 steps) on 16 vCPUs (AMD EPYC).", "r²SCAN single point with band energies (16 atoms, 200 k-points, bands at 116 k-points, spin-polarised): 57 s on 16 vCPUs (AMD EPYC).", "r²SCAN single point with density of states (16 atoms, 54 k-points, 432-point k-mesh for the density of states, spin-polarised): 28 s on 16 vCPUs (AMD EPYC).", "r²SCAN+SOC single point with density of states (16 atoms, 54 k-points, 432-point k-mesh for the density of states): 6.5 min on 16 vCPUs (AMD EPYC).", "Together these used 3.9 vCPU-hours."]}}